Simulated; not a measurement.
{"formula": "Cs2NaVBr6", "space_group": "Fm-3m", "property": "relaxed structure and formation energy", "method": {"name": "r²SCAN+U+rVV10 (U = 1 eV on V)", "program": "dft", "known_error": "On oxides and halides with a U in our tests, it missed measured formation enthalpies by 0.03 eV per atom and volumes by 2% on average. Its competing phases and elements may have used any of our builds. Put on one zero, their energies agreed within 0.13 meV per atom in nine of ten, but about one magnetic run in fifty ended in another state."}, "notes": ["A learned potential took the relaxation's first steps, and DFT finished it. No distortion of lower symmetry was looked for, except any that an order of spins or orbitals brings, so the crystal may be unstable against one.", "The hull is built from a list of measured and predicted phases of these elements, in the same method. Most of those were relaxed by a learned potential and then loosely by DFT, which in a few left the potential's cell as it was.", "The energies of the metals with a U, and of O₂, F₂ and Cl₂, each have a shift that is fitted to measured formation enthalpies.", "The formation energy is relative to bcc Cs, bcc Na, V's fitted energy and solid Br₂.", "Our list of phases has no other structure of this formula, so none was compared.", "In our tests on five chlorides and bromides, the gap in r²SCAN with a U was up to 1.5 eV too narrow.", "r²SCAN+U+rVV10 can choose the wrong magnetic order, or give one to a crystal that really has none."], "caution": "Some of these results are doubtful; see the notes after them.", "structure": {"cell": {"a": 10.828}, "sites": [["Cs", "8c", 0.25, 0.25, 0.25], ["Na", "4a", 0, 0, 0], ["V", "4b", 0.5, 0.5, 0.5], ["Br", "24e", 0.2644, 0, 0]], "relaxed_in": "r²SCAN+U+rVV10 (U = 1 eV on V)", "before_relaxation": {"source": "a calculated one from the Open Quantum Materials Database", "space_group": "Fm-3m", "cell": {"a": 11.05}, "sites": [["Cs", "8c", 0.25, 0.25, 0.25], ["Na", "4a", 0, 0, 0], ["V", "4b", 0.5, 0.5, 0.5], ["Br", "24e", 0.2685, 0, 0]]}}, "values": {"formation_energy_eV_per_atom": -1.653, "energy_above_hull_meV_per_atom": 2, "band_gap_eV": 1.39, "gap_is_direct": false, "least_direct_gap_eV": 1.52, "density_g_per_cm3": 4.29, "volume_Å3_per_atom": 31.74, "magnetic_order": "ferromagnetic", "kind_of_order_is_decided_in_this_method": false, "net_moment_μB_per_formula_unit": 2.0, "dimensions_of_bonding": 3, "is_polar": false, "nearest_neighbours_Å": {"V–Br": 2.55, "Na–Br": 2.86, "Cs–Br": 3.83}, "neighbours": {"Cs": "12 Br at 3.83 Å [CsBr₁₂ cuboctahedron]", "Na": "6 Br at 2.86 Å [NaBr₆ octahedron]", "V": "6 Br at 2.55 Å [VBr₆ octahedron]", "Br": "1 V at 2.55 Å, 1 Na at 2.86 Å and 4 Cs at 3.83 Å"}, "lowest_mixture_of_other_formulas": [{"formula": "Cs3V2Br9", "space_group": "P6_3/mmc", "share_of_atoms": 0.7, "formation_energy_eV_per_atom": -1.555, "structure_is_by_analogy": true}, {"formula": "NaBr", "space_group": "Fm-3m", "share_of_atoms": 0.2, "formation_energy_eV_per_atom": -1.8, "structure_is_from": "the Materials Project"}, {"formula": "CsBr", "space_group": "Pm-3m", "share_of_atoms": 0.1, "formation_energy_eV_per_atom": -2.06, "structure_is_from": "the Materials Project"}], "energy_above_that_mixture_meV_per_atom": 2}, "notes_on_the_results": {"notes": ["Another state ties with parallel spins, which are shown by convention.", "Through its 6 Br, Na shares corners with 6 V. Through its 6 Br, V shares corners with 6 Na. That count leaves out Cs.", "The magnetic order is undecided, since the lowest states are too close to rank with confidence. The spins lie 7.7 Å or more apart and hardly couple, so they would be paramagnetic at all but the lowest temperatures.", "The gap depends on the order: in r²SCAN+U+rVV10 and on the same k-points, another state, with opposed spins and no net moment, has a gap that is 0.13 eV wider.", "Occupations of the d shells' natural orbitals, out of 1 for each spin, with U = 1 eV on V: V, majority 0.99 × 2, 0.30 × 2, 0.14 and minority 0.23 × 2, 0.09, 0.06 × 2.", "The electrons with a U may settle in several states, and this is the lowest that a search found in this cell. The orbitals with a U have less symmetry than the starting structure, and the atoms were free to follow.", "The band gap is indirect, from X to Γ. Both edges of the gap belong to the majority spin. The least direct gap within one spin lies at X."]}, "run_times": {"relaxation_and_ground_state": ["The learned potential PET-OMat, first guess at the structure, which DFT may not use (10 atoms): 11 s on 4 vCPUs (AMD EPYC).", "r²SCAN+U+rVV10 single point (10 atoms, 3×3×3 k-mesh, spin-polarised): 23 s on 4 vCPUs (Intel Xeon).", "r²SCAN+U+rVV10 search for the lowest filling of the orbitals, 2 runs (10 atoms, 2×2×2 k-mesh, spin-polarised, light settings): 14 to 89 s each on 4 vCPUs.", "r²SCAN+U+rVV10 single point, 8 runs (10 atoms): from 7 s (3×3×3 k-mesh, light settings) to 11 s (4×4×4 k-mesh, spin-polarised, light settings) on 4 vCPUs, summing to 76 s.", "r²SCAN+U+rVV10 single point, 2 runs (20 atoms, 32 k-points, spin-polarised, light settings): 14 to 16 s each on 16 vCPUs.", "r²SCAN+U+rVV10 relaxation (10 atoms, 3×3×3 k-mesh, spin-polarised, 6 steps): 19 s on 4 vCPUs (Intel Xeon).", "r²SCAN+U+rVV10 relaxation, 4 runs (spin-polarised): from 9 s (10 atoms, 5×5×5 k-mesh, 2 steps) to 36 s (20 atoms, 64 k-points, 2 steps) on 16 vCPUs, summing to 73 s.", "r²SCAN+U+rVV10 single point with band energies, 2 runs (10 atoms, 128 k-points, spin-polarised): 7 s (bands at 32 k-points) and 7 s (bands at 8 k-points) on 16 vCPUs.", "Together these used 47 vCPU-minutes."]}}